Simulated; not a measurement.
{"formula": "Cs2ZnSiS4", "space_group": "Fddd", "property": "orbital make-up of the electronic states", "method": {"name": "r²SCAN+rVV10, with Löwdin's projections of the states", "program": "our DFT code", "known_error": "In our tests on 61 crystals, our DFT code and VASP agreed within 0.05 eV on a centre and 1 point on a share nine times in ten, but another choice of orbitals often changes a share by 10 to 60% of itself, and typically moves a centre by 0.1 eV, or by 0.3 for an early metal's d and 0.7 for a metal's p."}, "notes": ["Our DFT code projects the states on free atoms' orbitals, made orthogonal by Löwdin's method, and our own script averages over energy, so counts and shares are approximate.", "A shell's centre is the mean energy of the middle 80% of its filled states, over all its element's atoms, and its marks are the means around their 10% and 90% points. Its count includes its share of the bonds, so a formally empty shell has one too.", "In our tests against measurement (in arXiv:1505.05245 and arXiv:2007.11150), r²SCAN put the d states of Zn and Cd 1.6 to 3.2 eV too high.", "Energies are from the valence-band top, and states are counted down to −17 eV. A shell may have gaps between its marks, so its centre is a mean and needn't be a level. Weight in a distant band can pull a mark far out, and the centre too.", "The shares of the highest filled and the lowest empty state are means over any states that are degenerate with them. Those within 0.3 eV can differ, since a flatter band nearby can outweigh that state.", "The empty d shell of Cs isn't projected on, so the other atoms' shares take in part of that weight.", "These states are calculated without spin–orbit coupling, which would split Cs 5p.", "The remaining notes are on the crystal's structure and ground state.", "The gap in r²SCAN+rVV10 is typically 20 to 30% too narrow, by our tests."], "caution": "Some of these results are doubtful; see the notes after them.", "values": {"filled_shells": {"Cs 5p": {"electrons_per_atom": 6.0, "centre_eV": -7.74, "lower_mark_eV": -8.0, "upper_mark_eV": -7.4}, "Zn 3d": {"electrons_per_atom": 10.0, "centre_eV": -5.86, "lower_mark_eV": -6.2, "upper_mark_eV": -5.0}, "Si 3p": {"electrons_per_atom": 2.2, "centre_eV": null, "lower_mark_eV": null, "upper_mark_eV": -3.0}, "S 3p": {"electrons_per_atom": 5.0, "centre_eV": -1.83, "lower_mark_eV": -4.8, "upper_mark_eV": -0.3}}, "shares_within_0.3_eV_of_the_valence_band_top_percent": {"S 3p": 95, "Zn 3d": 2, "the rest": 2}, "shares_within_0.3_eV_of_the_conduction_band_bottom_percent": {"S 3p": 24, "Si 3p": 3, "the rest": 73}, "shares_of_the_highest_filled_state_percent": {"S 3p": 94, "Zn 3d": 4, "the rest": 2}, "shares_of_the_lowest_empty_state_percent": {"S 3p": 31, "the rest": 69}}, "structure": {"origin_choice": 2, "cell": {"a": 5.788, "b": 13.348, "c": 24.354}, "sites": [["Cs", "16g", 0.125, 0.125, 0.3012], ["Zn", "8a", 0.125, 0.125, 0.125], ["Si", "8b", 0.125, 0.125, 0.625], ["S", "32h", 0.0994, 0.285, 0.8257]], "relaxed_in": "r²SCAN+rVV10", "starting_structure": "a calculated one from the Alexandria database"}, "ground_state": {"method": "r²SCAN+rVV10", "program": "our DFT code", "energy_above_hull_meV_per_atom": 10, "magnetic_order": "none"}, "notes_on_the_results": {"notes": ["Part of Si 3p lies far down, among the s bands, which pull its lower mark down to −12.2 eV, and can pull its centre too, which comes out at −6.65 eV, so neither is given as a value.", "The highest energy at which Cs 5p holds most of the states is −7.53 eV, and the next band begins 0.90 eV above that.", "The rest of the states lies in shells that aren't named, such as most elements' outer s, or in no orbital, as between the atoms. At the conduction-band bottom it is so large that the named shells are a poor description. Most metals' empty p shells aren't projected on, so their neighbours' counts and shares take in part of that weight.", "The remaining notes are on the crystal's structure and ground state.", "The crystal lies 10 meV per atom above another structure of this formula, one from our own calculations in space group C2."]}, "run_times": {"this_property": ["Our DFT code, r²SCAN+rVV10 single point with density of states (16 atoms, 5×5×5 k-mesh, 11×11×11 k-mesh for the density of states): 98 s on 16 vCPUs (Intel Xeon)."]}}